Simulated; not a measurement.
{"formula": "YMgInTe3", "space_group": "Cmcm", "property": "electric field gradients and quadrupole couplings", "method": {"name": "r²SCAN+rVV10", "program": "our DFT code", "known_error": "In our tests on 74 crystals, 83 quadrupole couplings of various elements lay typically 10% from the measured ones, and within 25% four times in five, though small ones can be far off."}, "notes": ["The gradients are for atoms at rest. Vzz is the tensor's principal value of largest size. A coupling is the size of eQVzz/h, for the isotope's tabulated quadrupole moment Q (Stone, IAEA, INDC(NDS)-0833, 2021). A site's number counts its element's sites in the structure's order.", "Spin–orbit coupling is left out, which can move the gradients at and beside In and Te. In our tests it moved some heavy elements' by next to nothing, and Bi's in Bi₂Se₃ by over half.", "The remaining notes are on the crystal's structure and ground state.", "The gap in r²SCAN+rVV10 is typically 20 to 30% too narrow, by our tests."], "values": {"sites": {"Y": {"Vzz_1e21_V_per_m2": 3.46, "asymmetry": 0.03}, "Mg": {"Vzz_1e21_V_per_m2": -0.85, "asymmetry": 0.3, "isotope": "25Mg", "quadrupole_coupling_size_MHz": 4.07, "highest_NQR_line_MHz": 1.2}, "In": {"Vzz_1e21_V_per_m2": -2.25, "asymmetry": 0.74, "Vzz_axis": "along a", "isotope": "115In", "quadrupole_coupling_size_MHz": 42.0, "highest_NQR_line_MHz": 6.69}, "Te1": {"Vzz_1e21_V_per_m2": -6.09, "asymmetry": 0.04}, "Te2": {"Vzz_1e21_V_per_m2": 7.0, "asymmetry": 0.03}}}, "structure": {"cell": {"a": 4.444, "b": 14.933, "c": 11.675}, "sites": [["Y", "4a", 0, 0, 0], ["Mg", "4c", 0, 0.4628, 0.25], ["In", "4c", 0, 0.7542, 0.25], ["Te", "4c", 0, 0.0774, 0.25], ["Te", "8f", 0, 0.3616, 0.0539]], "relaxed_in": "r²SCAN+rVV10", "starting_structure": "a calculated one from the Open Quantum Materials Database"}, "ground_state": {"method": "r²SCAN+rVV10", "program": "our DFT code", "energy_above_hull_meV_per_atom": 65, "magnetic_order": "none"}, "repeats": [{"of": "a calculation of field gradients", "report": ["Electric field gradients at In, by VASP in r²SCAN+rVV10, for the crystal at rest. Vzz is the tensor's principal value of largest size, in 10²¹ V/m², and η its asymmetry. C_Q is the size of eQVzz/h, for ¹¹⁵In, which has spin 9/2 and Q = +772 mb. Every atom is held where it was in our DFT code's calculation of the field gradients.", "In: Vzz = −2.03 along a and η = 0.94, so ¹¹⁵In has C_Q = 37.9 MHz and its highest NQR line at 5.84 MHz.", "Vzz at other sites: Y +3.22, Mg −0.96, Te1 −5.98, Te2 +6.51.", "Spin–orbit coupling is left out, which can move the gradients at and beside In and Te.", "In our tests in r²SCAN, gradients of over 10²¹ V/m² differed between the two codes by 2.5% in the median, and by 14% or more at one site in ten.", "The number of sites follows from the structure, which the repeat holds, so it isn't checked."]}], "notes_on_the_results": {"notes": ["By Löwdin's projections, In's p orbital along the axis of Vzz holds 0.37 electrons, and the two across it 0.35 each on average. These counts move charge from anions to cations, so they compare only between sites with like neighbours, and to about 0.03 electron. In our tests an imbalance of under 0.2 electron followed the gradient poorly."]}, "run_times": {"this_property": ["Our DFT code, r²SCAN+rVV10 single point with electric field gradients (12 atoms, 120 k-points): 33 s on 4 vCPUs (AMD EPYC).", "Our DFT code, r²SCAN+rVV10 single point (12 atoms, 120 k-points): 34 s on 4 vCPUs (AMD EPYC).", "Together these used 4.5 vCPU-minutes."]}}